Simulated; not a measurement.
{"formula": "FrLa(SeO4)2", "space_group": "P-3", "property": "spin–orbit splittings at the band edges", "method": {"name": "r²SCAN with spin–orbit coupling", "program": "dft", "known_error": "In our tests on 11 semiconductors with no atom heavier than tellurium, r²SCAN's split-off energies were typically 5% under the measured ones (in Carrier and Wei, arXiv:cond-mat/0403409), while its gaps are usually too narrow, and its spin splittings have had only one test against measurement (Sakano et al., arXiv:1205.3005)."}, "notes": ["The bands, and so the gap, were made self-consistent with spin–orbit coupling, with no atom moved.", "The crystal has an inversion, which with time reversal keeps every level twofold, so no band's spins are split.", "The remaining notes are on the crystal's structure and ground state.", "Nearly all the compounds of Fr from which the hull is built are copies of like elements' compounds, so a missing competing phase is likelier than usual.", "The gap in r²SCAN is typically 20 to 30% too narrow, by our tests."], "structure": {"cell": {"a": 5.655, "c": 9.215}, "sites": [["Fr", "1a", 0, 0, 0], ["La", "1b", 0, 0, 0.5], ["Se", "2d", "1/3", "2/3", 0.2737], ["O", "2d", "1/3", "2/3", 0.0983], ["O", "6g", 0.0946, 0.369, 0.338]], "relaxed_in": "r²SCAN", "starting_structure": "a guess, made by putting other elements into another crystal's structure, with its cell estimated from like compounds, by learned potentials and a fit to DFT's volumes"}, "values": {"r²SCAN_gap_without_the_coupling_eV": 4.95, "r²SCAN_gap_with_the_coupling_eV": 4.9, "valence_top_at": "Γ", "conduction_bottom_at": "Γ", "valence_spin_splitting_meV": 0, "valence_spin_splitting_coefficient_α_eV_Å": 0, "conduction_spin_splitting_meV": 0, "conduction_spin_splitting_coefficient_α_eV_Å": 0}, "ground_state": {"method": "r²SCAN", "program": "dft", "energy_above_hull_meV_per_atom": 0, "magnetic_order": "none"}, "notes_on_the_results": {"notes": ["Without the coupling, neither edge is a threefold level that lies clear of the other bands, so no split-off energy is given."]}, "run_times": {"this_property": ["r²SCAN+SOC single point with band energies (12 atoms, 48 k-points, with a search for the band edges over many further k-points): 96 s on 16 vCPUs (Intel Xeon)."]}}